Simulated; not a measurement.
{"title": "Au dissolved in RuTi", "series": ["Au in intermetallic compounds, on a host atom's site", "Guests in RuTi, on the Ru site", "Guests in RuTi, on the Ti site"], "method": "Plane-wave PAW DFT in our DFT code, in a neutral periodic cell of the ideal crystal, of fixed size, at 0 K, with no zero-point energy or spin–orbit coupling. The learned potential PET-OMat-S 1.0 proposed starting structures, and gives none of the values. r²SCAN relaxed them with quicker settings: a 2×2×2 k-mesh, a smearing of 0.2 eV, coarser grids, larger cores for a host's late metals, and plane waves that fade out around 390 eV. r²SCAN's energies are single points at those structures, on a 5×5×5 mesh (interpolated from a coarser one) with that cutoff at 450 eV and a search for lower electronic and magnetic states, and are extrapolated from a smearing of 0.1 eV to none. PBEsol, RPBE and optB86b-vdW gave single points on the coarse mesh, with spin only where r²SCAN has moments and with those structures stretched to each one's own lattice, and take r²SCAN's correction for the mesh.", "definitions": "A solution energy is that of putting one guest atom in the crystal, and is positive where that costs energy. The guest comes from face-centred cubic Au. A removed host atom goes to a reservoir at either of two limits. Each is where the host meets that pure element (hexagonal close-packed Ru; hexagonal close-packed Ti) or, if that comes first, where the other element's vacancies cost nothing. Each method has its own limits, which are named as in r²SCAN. These are outer bounds, which ignore antisites, the host's other compounds and any that the guest would form. A relaxation volume is by how much the defect would swell a free crystal, from the cell's pressure. The strain energy is roughly what that swelling would take off the solution energy, and hasn't been taken off. A route's highest saddle includes the making of any vacancy, and so is its activation energy in equilibrium, along its easiest direction. Routes and sites that aren't listed aren't compared, and may be lower.", "known_errors": "These solution energies haven't been checked against measurements. In compounds, activation energies were on average 51% off the measured ones, and 9 of 10 were too high. That misses our mark for the values. In tests, a final mesh 1.6 times as dense moved 9 solution energies by 0.03 eV on average (0.9% of their size, and 0.06 eV at most). Cells of twice the size moved 15 solution energies by 0.05 eV on average (1.4% of their size, and 0.19 eV at most). VASP in our DFT code's place moved 9 solution energies by 0.01 eV on average (0.3% of their size, and 0.03 eV at most).", "doubts": ["Some of these results are doubtful; see the notes after them."], "host": {"name": "RuTi", "structure": "CsCl type", "space_group": "Pm-3m (221)", "r²SCAN lattice constants, Å": [3.066, 3.066, 3.066], "r²SCAN bulk modulus, GPa": 229, "supercell": "108 sites, at least 13.01 Å from their images", "formation energy, eV per atom": {"r²SCAN": -0.85, "PBEsol": -0.75, "RPBE": -0.74, "optB86b-vdW": -0.76}, "r²SCAN mean Bader charges, e": {"Ru": -1.45, "Ti": 1.45}, "r²SCAN chemical potentials, in eV from the pure elements'": {"Ru-rich": {"Ru": 0.0, "Ti": -1.7}, "Ti-rich": {"Ru": -1.7, "Ti": 0.0}}}, "sites": {"on the Ru site": {"solution energy, eV": {"against pure Ru": {"r²SCAN": 1.76, "PBEsol": 1.44, "RPBE": 1.54, "optB86b-vdW": 1.49}, "Ru-rich": {"r²SCAN": 1.76, "PBEsol": 1.44, "RPBE": 1.54, "optB86b-vdW": 1.49}, "Ti-rich": {"r²SCAN": 0.06, "PBEsol": -0.07, "RPBE": 0.06, "optB86b-vdW": -0.03}}, "agreement": "r²SCAN, PBEsol, RPBE and optB86b-vdW put its value against pure Ru from 1.44 to 1.76 eV, a spread of 18% of r²SCAN's value.", "in r²SCAN": {"guest's nearest atoms' distances, Å": {"Ti": [2.72, 2.72, 2.73, 2.73, 2.73, 2.73, 2.73, 2.73], "Ru": [3.06, 3.06, 3.07, 3.07, 3.07, 3.07]}, "guest's Bader charge, e": -1.56, "guest's Bader volume, Å³": 21.5, "guest's moment, μB": 0.0, "relaxation volume, Å³": 3.9, "those distances in the perfect crystal, Å": {"Ti": [2.66, 2.66, 2.66, 2.66, 2.66, 2.66, 2.66, 2.66], "Ru": [3.07, 3.07, 3.07, 3.07, 3.07, 3.07]}, "guest's distance from the site, Å": 0.0, "largest move of a host atom, Å": 0.07, "strain energy of the fixed cell, eV": 0.01, "atoms around the guest (x y z from it, Å)": "Ti 1.57 -1.57 1.57; Ti -1.57 -1.57 1.57; Ti -1.57 -1.57 -1.57; Ti 1.57 -1.57 -1.57; Ti 1.57 1.58 1.57; Ti -1.57 1.58 1.57; Ti 1.57 1.58 -1.57; Ti -1.57 1.58 -1.57; Ru 0.00 0.00 3.06; Ru 0.00 0.00 -3.06; Ru 0.00 -3.07 0.00; Ru 3.07 0.00 0.00; Ru -3.07 0.00 0.00; Ru 0.00 3.07 0.00"}}, "on the Ti site": {"solution energy, eV": {"against pure Ti": {"r²SCAN": 2.46, "PBEsol": 2.17, "RPBE": 2.14, "optB86b-vdW": 2.08}, "Ru-rich": {"r²SCAN": 0.76, "PBEsol": 0.66, "RPBE": 0.66, "optB86b-vdW": 0.55}, "Ti-rich": {"r²SCAN": 2.46, "PBEsol": 2.17, "RPBE": 2.14, "optB86b-vdW": 2.08}}, "agreement": "r²SCAN, PBEsol, RPBE and optB86b-vdW put its value against pure Ti from 2.08 to 2.46 eV, a spread of 15% of r²SCAN's value.", "in r²SCAN": {"guest's nearest atoms' distances, Å": {"Ru": [2.76, 2.76, 2.76, 2.76, 2.76, 2.76, 2.76, 2.76], "Ti": [2.97, 2.97, 2.97, 2.97, 2.97, 2.97]}, "guest's Bader charge, e": -0.84, "guest's Bader volume, Å³": 18.2, "guest's moment, μB": 0.0, "relaxation volume, Å³": 2.5, "those distances in the perfect crystal, Å": {"Ru": [2.66, 2.66, 2.66, 2.66, 2.66, 2.66, 2.66, 2.66], "Ti": [3.07, 3.07, 3.07, 3.07, 3.07, 3.07]}, "guest's distance from the site, Å": 0.0, "largest move of a host atom, Å": 0.11, "strain energy of the fixed cell, eV": 0.0, "atoms around the guest (x y z from it, Å)": "Ru -1.60 -1.59 1.59; Ru 1.59 -1.59 1.59; Ru 1.59 -1.59 -1.59; Ru -1.59 1.60 1.59; Ru -1.60 -1.59 -1.59; Ru 1.59 1.60 -1.59; Ru 1.59 1.60 1.59; Ru -1.59 1.60 -1.59; Ti 0.00 -2.97 0.00; Ti -2.97 0.00 0.00; Ti 0.00 0.00 2.97; Ti 2.97 0.00 0.00; Ti 0.00 0.00 -2.97; Ti 0.00 2.97 0.00"}}}, "compared": {"Ru-rich": {"lowest of these sites": {"r²SCAN": "Ti site", "PBEsol": "Ti site", "RPBE": "Ti site", "optB86b-vdW": "Ti site"}, "each route's highest saddle over the guest on its lowest site, eV": {"by Ru vacancies": {"r²SCAN": 7.71, "PBEsol": 7.28, "RPBE": 6.91, "optB86b-vdW": 7.29}, "by Ti vacancies": {"r²SCAN": 4.97, "PBEsol": 5.22, "RPBE": 4.57, "optB86b-vdW": 4.84}}, "lowest of these routes": {"r²SCAN": "by Ti vacancies", "PBEsol": "by Ti vacancies", "RPBE": "by Ti vacancies", "optB86b-vdW": "by Ti vacancies"}}, "Ti-rich": {"lowest of these sites": {"r²SCAN": "Ru site", "PBEsol": "Ru site", "RPBE": "Ru site", "optB86b-vdW": "Ru site"}, "each route's highest saddle over the guest on its lowest site, eV": {"by Ru vacancies": {"r²SCAN": 5.01, "PBEsol": 5.0, "RPBE": 4.56, "optB86b-vdW": 4.81}, "by Ti vacancies": {"r²SCAN": 9.06, "PBEsol": 8.97, "RPBE": 8.14, "optB86b-vdW": 8.48}}, "lowest of these routes": {"r²SCAN": "by Ru vacancies", "PBEsol": "by Ru vacancies", "RPBE": "by Ru vacancies", "optB86b-vdW": "by Ru vacancies"}}}, "notes_on_the_results": {"doubts": ["In r²SCAN the guest and a vacancy on the Ti sites still repel by 0.26 eV when 5.31 Å apart. If that comes from the cell's size, that site's solution, binding and activation energies are off by up to as much.", "The route by Ru vacancies has doubts, which its own record lists.", "The route by Ti vacancies has doubts, which its own record lists."]}, "run_times": ["r²SCAN relaxation of the perfect supercell, in our DFT code (108 atoms): 68 s on 16 vCPUs (AMD EPYC).", "r²SCAN single points at the full cutoff, on the fine mesh with a search for lower electronic states, and on the coarse mesh, in our DFT code (108 atoms): 961 s on 16 vCPUs (AMD EPYC).", "single points in PBEsol, RPBE, optB86b-vdW, in our DFT code (108 atoms): 217 s on 8 vCPUs (AMD EPYC).", "relaxations of a reference crystal or molecule in each functional, in our DFT code, 8 runs (1 to 2 atoms): 6 to 14 s each on 8 vCPUs (AMD EPYC, Intel Xeon).", "a search for single sites' forms with the learned potential PET-OMat-S 1.0, which only proposes structures, 2 runs (108 atoms): 42 to 54 s each on 4 vCPUs (AMD EPYC).", "r²SCAN relaxations of one site, in our DFT code, 2 runs (108 atoms): 113 to 222 s each on 8 vCPUs (AMD EPYC 9755, Intel Xeon Platinum 8488C).", "r²SCAN single points at the full cutoff, on the fine mesh with a search for lower electronic states, and on the coarse mesh, in our DFT code, 2 runs (108 atoms): 42 to 44 s each on one H100.", "single points in PBEsol, RPBE, optB86b-vdW, in our DFT code, 2 runs (108 atoms): 11 s each on one H100."]}